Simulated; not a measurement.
{"formula": "Pb2GeI6", "space_group": "R-3m", "property": "band gap", "method": {"name": "HSE06, without phonons or spin–orbit coupling, but for the values that name the coupling", "program": "dft", "known_error": "In our tests on ten halides of Tl or Pb, HSE06 without spin–orbit coupling missed the measured gap by 0.3 eV on average, either way."}, "notes": ["The change that spin–orbit coupling makes to the gap is from HSE06 made self-consistent with it.", "In our tests on five halides of Tl or Pb, HSE06's gap with the coupling was 0.4 to 1.0 eV narrower than the measured one.", "Coordinates of k are in the reciprocal axes of the conventional cell."], "structure": {"cell": {"a": 4.427, "c": 63.453}, "sites": [["Pb", "6c", 0, 0, 0.4429], ["Ge", "3a", 0, 0, 0], ["I", "6c", 0, 0, 0.0788], ["I", "6c", 0, 0, 0.1929], ["I", "6c", 0, 0, 0.3072]], "relaxed_in": "r²SCAN+rVV10", "starting_structure": "a calculated one, made by putting other elements into a structure from the Materials Project or the Crystallography Open Database and relaxing it with the learned potential PET-OMat"}, "values": {"band_gap_eV": 2.43, "gap_type": "direct", "valence_top_at": "zone-boundary point k = (0, 0, 1.5)", "conduction_bottom_at": "zone-boundary point k = (0, 0, 1.5)", "least_direct_gap_eV": 2.43, "band_gap_with_spin_orbit_eV": 2.13, "least_direct_gap_with_spin_orbit_eV": 2.13}, "ground_state": {"method": "r²SCAN+rVV10", "program": "dft", "energy_above_hull_meV_per_atom": 12, "band_gap_eV": 2.02, "band_gap_with_spin_orbit_eV": 1.78, "magnetic_order": "none"}, "run_times": {"this_property": ["HSE06 single point with band energies, 2 runs (9 atoms): 14 s (16 k-points, bands at 1 k-point) and 18 s (25 k-points, bands at 2 k-points) on 16 vCPUs (AMD EPYC).", "HSE06+SOC single point with band energies (9 atoms, 16 k-points, bands at 1 k-point): 55 s on 32 vCPUs (AMD EPYC).", "Together these used 38 vCPU-minutes."]}}